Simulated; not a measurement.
{"formula": "MgRuSb", "space_group": "Pnma", "property": "plasma frequency and Fermi velocity", "method": {"name": "r²SCAN", "program": "The DFT code and BoltzTraP2 26.3.1", "known_error": "In our tests on 28 metals, its plasma frequencies missed the measured ones by 13% in the median and were mostly too high, most of all in the magnets Fe and FeSn, at 1.7 and 2.6 times the measured."}, "notes": ["BoltzTraP2 interpolated the bands from 168 irreducible k-points. The sums over the Fermi surface are at 300 K, without spin–orbit coupling. The plasma frequency is Drude's, unscreened. All electrons are taken to have one mean free path λ, which isn't calculated. Correlations that make electrons heavier are left out."], "caution": "The crystal's structure or ground state is in some doubt; see the notes after the results.", "values": {"plasma_frequency_eV": 2.99, "rms_fermi_velocity_1e5_m_per_s": 3.61, "resistivity_times_mean_free_path_1e-16_ohm_m2": 21.5, "lowest_plasma_frequency_eV": 2.28, "highest_plasma_frequency_eV": 4.03, "resistivity_times_mean_free_path_along_best_axis_1e-16_ohm_m2": 12.2, "resistivity_times_mean_free_path_along_worst_axis_1e-16_ohm_m2": 37.6}, "structure": {"cell": {"a": 7.078, "b": 4.448, "c": 7.294}, "sites": [["Mg", "4c", 0.0139, 0.25, 0.1848], ["Ru", "4c", 0.3557, 0.25, 0.9618], ["Sb", "4c", 0.2137, 0.25, 0.6306]], "relaxed_in": "r²SCAN", "starting_structure": "a calculated one from the Alexandria database"}, "ground_state": {"method": "r²SCAN", "program": "dft", "energy_above_hull_meV_per_atom": 101, "magnetic_order": "none"}, "notes_on_the_results": {"notes": ["The plasma frequency is 4.03 eV along b, 2.31 along a and 2.28 along c, with a root mean square of 2.99. On their own k-mesh, these sums have 0.50 states per eV and atom at the Fermi level.", "The resistivity times λ is 12.2 × 10⁻¹⁶ Ω m² along b, 32.2 along a and 37.6 along c, with a harmonic mean of 21.5.", "The remaining notes are on the crystal's structure and ground state.", "The crystal lies 101 meV per atom above another structure of this formula, one from Alexandria in space group P4/nmm."]}, "run_times": {"this_property": ["r²SCAN single point with band energies, 3 runs (12 atoms, 192 k-points): from 5 s (bands at 69 k-points) to 12 s (bands at 320 k-points) on 16 vCPUs (AMD EPYC), summing to 25 s.", "BoltzTraP2, band interpolation and Boltzmann transport, 2 runs (12 atoms, 5 bands): 2 s (69 irreducible k-points) and 3 s (168 irreducible k-points) on 4 vCPUs (Intel Xeon).", "Together these used 7.0 vCPU-minutes."]}}